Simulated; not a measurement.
{"formula": "CoNi2", "space_group": "C2/m", "property": "Bader charges", "method": {"name": "r²SCAN, with Bader's analysis of the density", "program": "our DFT code", "known_error": "In our tests on over 100 crystals, our DFT code's and VASP's mean charges of an element differed by 0.01 e in the median, and by about 0.3 e at most, in perchlorates, where our DFT code's match a calculation with all the electrons."}, "notes": ["A Bader charge is not an oxidation state: in a salt it's usually smaller, and in an alloy it also counts how the atoms share the space.", "Our own script averages the atoms' charges, and gives any maximum of the density on a bond between two like atoms of a non-metal or metalloid to those atoms.", "Electrons between the atoms, as in an electride, count as an atom's unless the density has a maximum there.", "The remaining notes are on the crystal's structure and ground state.", "r²SCAN puts the magnetic metals Cr, Fe and Co too low in energy beside many of their compounds, so one that has been made can seem unstable, most of all where that element is among its competing phases.", "r²SCAN can give a metal moments that are too large, or that the real one lacks, and can choose the wrong order."], "values": {"mean_charges_e": {"Co": 0.17, "Ni": -0.08}, "mean_basin_volumes_Å3": {"Co": 10.3, "Ni": 10.7}}, "structure": {"cell": {"a": 9.122, "b": 2.455, "c": 5.86, "beta": 104.78}, "sites": [["Co", "4i", 0.0277, 0, 0.3089], ["Ni", "4i", 0.3047, 0, 0.3599], ["Ni", "4i", 0.3634, 0, 0.9743]], "relaxed_in": "r²SCAN", "starting_structure": "a calculated one from the Alexandria database"}, "ground_state": {"method": "r²SCAN", "program": "our DFT code", "energy_above_hull_meV_per_atom": 24, "magnetic_order": "ferromagnetic"}, "notes_on_the_results": {"notes": ["The remaining notes are on the crystal's structure and ground state.", "Another structure of this formula, one from Alexandria in space group Immm, lies 18 meV per atom below the crystal."]}, "run_times": {"this_property": ["Our DFT code, r²SCAN single point with Bader charges (6 atoms, 1,536 k-points, spin-polarised): 65 s on 16 vCPUs (Intel Xeon)."]}}